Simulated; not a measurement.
{"formula": "Cs2TlPaS4", "space_group": "P2/m", "property": "effective masses", "method": {"name": "r²SCAN+rVV10 without spin–orbit coupling or phonons, as the bare bands' conductivity masses, averaged over each edge's carriers at 300 K", "program": "The DFT code and BoltzTraP2 26.3.1"}, "notes": ["A carrier's mass is the harmonic mean over directions.", "The distance to the next band is the least at one k-point, among the states within 0.1 eV of the edge.", "Values are capped at 50 mₑ. A heavier mass is only rough, and the interpolation's noise can make it far too light.", "In reality an actinide's 5f bands are much changed by spin–orbit coupling and by correlation, which are left out, so the figures for any edge that is made of them are only a rough guide.", "Coordinates of k are in the reciprocal axes of the conventional cell.", "The remaining notes are on the crystal's structure and ground state.", "Few compounds of Pa have been made, so a missing competing phase is likelier than usual.", "The gap in r²SCAN+rVV10 is typically 20 to 30% too narrow, by our tests.", "With spin–orbit coupling a gap in r²SCAN+rVV10 is usually too narrow, so it needn't be nearer the real one than the gap without."], "caution": "Some of these results are doubtful; see the notes after them.", "values": {"electron_mass_mₑ": 7.7, "electron_masses_by_direction_mₑ": {"along b": 3.2, "at 3° from [101]": 15, "along [10−1]": "over 50"}, "electron_density_of_states_mass_mₑ": 9.4, "effective_density_of_conduction_states_at_300_K_per_cm3": 7.3e+20, "conduction_bottom_at": "zone-boundary point k = (0.5, 0.5, 0)", "distance_to_the_next_conduction_band_eV": 0.02, "hole_mass_mₑ": 0.81, "hole_masses_by_direction_mₑ": {"at 8° from a": 0.46, "along b": 0.81, "at 8° from the normal to the ab plane": 3.8}, "hole_density_of_states_mass_mₑ": 1.0, "effective_density_of_valence_states_at_300_K_per_cm3": 2.5e+19, "valence_top_at": "zone-boundary point k = (0.5, 0, 0)", "distance_to_the_next_valence_band_eV": 0.76}, "structure": {"cell": {"a": 7.76, "b": 4.198, "c": 8.2, "beta": 106.99}, "sites": [["Cs", "1a", 0, 0, 0], ["Cs", "1e", 0.5, 0.5, 0], ["Tl", "1f", 0, 0.5, 0.5], ["Pa", "1g", 0.5, 0, 0.5], ["S", "2m", 0.2879, 0, 0.686], ["S", "2n", 0.3064, 0.5, 0.3179]], "relaxed_in": "r²SCAN+rVV10", "starting_structure": "a calculated one from the Alexandria database"}, "ground_state": {"method": "r²SCAN+rVV10", "program": "dft", "energy_above_hull_meV_per_atom": 11, "magnetic_order": "none"}, "notes_on_the_results": {"notes": ["Electrons, whose edge lies at the zone-boundary point k = (0.5, 0.5, 0): 3.17 mₑ along b, 15.0 at 3° from [101] and 110 along [10−1], with a harmonic mean of 7.66. Their density-of-states mass, with all bands and valleys, is 9.42 mₑ. At the edge's own wavevector, the next band lies 0.02 eV higher. Among the states within 0.1 eV of the edge, that vertical distance is no smaller."], "on_the_method": {"known_error": "We have no test on bands as narrow as its electrons', whose masses depend strongly on the functional, and whose real carriers often hop as small polarons."}}, "run_times": {"this_property": ["r²SCAN+rVV10 single point with band energies (8 atoms, 36 k-points, bands at 63 k-points): 21 s on 4 vCPUs (Intel Xeon).", "r²SCAN+rVV10 single point with band energies, 5 runs (8 atoms, 36 k-points): from 6 s (bands at 67 k-points) to 15 s (bands at 320 k-points) on 16 vCPUs (Intel Xeon), summing to 54 s.", "BoltzTraP2, band interpolation and Boltzmann transport (8 atoms, 5 bands, 646 irreducible k-points): 24 s on 4 vCPUs (AMD EPYC).", "Together these used 17 vCPU-minutes."]}}